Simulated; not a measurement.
{"title": "Ca in place of Al, by its depth in AlN(11-20)", "sort": "surface segregation", "process": "epitaxy on AlN from the vapour, or its doping, pretreatment or contamination", "equation": "Ca (deep) + Al (shallow) → Ca (shallow) + Al (deep)", "surface": "AlN(11-20): the unreconstructed a-plane. It is clean.", "series": [{"series": "surface segregation, as the dopant changes (its sublattice: cation sites; crystal: AlN; face: (11-20); cover: none)", "what_changes": "the dopant", "here": "Ca"}, {"series": "surface segregation, as the crystal changes (dopant: Ca; its sublattice: cation sites; face: (11-20); cover: none)", "what_changes": "the crystal", "here": "AlN"}, {"series": "surface segregation, as the face changes (dopant: Ca; its sublattice: cation sites; crystal: AlN; cover: none)", "what_changes": "the face", "here": "(11-20)"}], "method": {"slab": "The slab has 8 atomic layers, and was built at the bulk's r²SCAN+rVV10 lattice constants. Its lowest layer is held, as is the underside's ending of H. The top's reconstruction and cover were chosen, and weren't tested against others. The dopant was relaxed from the lattice's sites. No other form, such as an interstitial, was searched for. For this record DFT relaxed all but the 32 held atoms of the slab's 144 (Al₆₃CaN₆₄H₁₆), in a periodic cell of 10.75 by 9.95 Å at 90° (1.07 nm²) that is 25 Å high. Any DFT that went into making the slab beforehand, as for its lattice constants, was done in our DFT code, another plane-wave PAW code.", "dft": "Plane-wave PAW DFT in VASP 6.6.1, with a cutoff of 500 eV, a 2×2 mesh of k-points shifted from Γ by 0.5 and 0.5 of a step, Gaussian smearing of 0.02 eV and a dipole correction. The PAW datasets are VASP's Al, Ca_sv_GW, H_GW and N_GW_new, whose projectors are applied in real space on slabs. Structures were converged on r²SCAN+rVV10's own forces, to 0.03 eV/Å unless a doubt says otherwise, by our optimiser, in which a learned potential only chooses the next point. Each energy is then a single point from a fresh start, with its total moment held at a whole number. Where a closed shell on a slab had orbitals that polarise easily, or a narrow gap, a start with opposed moments was tried too, and a triplet if that won, if the gap was narrow or, in r²SCAN+rVV10, if one atom had filled and empty levels close together. A molecule with a small gap was tried at other total moments. Other methods began from r²SCAN+rVV10's moments, and on a slab kept an open shell's total. The lowest state is given, and that search can miss a lower one. The values in HSE06-D3(BJ), rev-vdW-DF2 and RPBE are such single points on r²SCAN+rVV10's structures, and not those methods' own minima or saddles. RPBE has no dispersion term, so can put a state that dispersion binds, as it does a large adsorbed molecule, far too high. The values on a finer k-mesh are single points on the same structures. Short launches in RPBE start each run, seed its spins, and print the charges of r²SCAN+rVV10's orbitals, which they then hold still. Their energies and forces, of which VASP can warn, aren't used.", "search": "Each slab was relaxed by DFT from the built lattice, with no search for rebuilt forms, so a lower form may exist."}, "known_errors": ["This sort of step missed our check against measurements. Against 6 measured segregation enthalpies on Si(001) and Ge(001), r²SCAN+rVV10 was off by 0.29 eV on average (53% of their mean size), and too low in 4. On the same structures the error was 0.30 eV (53%) in HSE06-D3(BJ), 0.26 eV (47%) in rev-vdW-DF2, 0.28 eV (51%) in RPBE. Of 9 differences over 0.3 eV between those cases, r²SCAN+rVV10 had the right sign in 8, and was off by 0.39 eV (72%) on average. The references are all one laboratory's, from growth that may not have reached equilibrium, and no compound was checked. These checks, and any counts of repeated searches, are from calculations in our DFT code, another code. On our DFT code's structures for 81 cases, VASP's barriers and energies differed from that code's by a mean 0.016 eV in r²SCAN+rVV10 (1.4% of their mean size), by 0.009 eV or less in HSE06-D3(BJ) and RPBE (under 1%), and by 0.031 eV in rev-vdW-DF2 (3%). In the 38 quickest of 64 cases that were repeated whole, r²SCAN+rVV10's values differed by a median 0.013 eV (1%). But three of those searches ended with another path or site, and had values up to fourfold, or 1.5 eV, apart.", "In our DFT code, a finer k-mesh moved barriers and reaction energies by under 0.01 eV on average (under 1%), and by 0.17 eV at most.", "Segregation energies can depend more on the k-mesh than that average, where the dopant gives a carrier. A dopant can also give its carrier to the surface's own states, and its energy then needn't have levelled off by the deep reference's layer. Those tests were in our DFT code.", "Energies are electronic ones, extrapolated to no smearing, with no zero-point, thermal or entropy terms and no spin–orbit coupling. They hold for this slab and coverage, and the slab's size wasn't varied for this case."], "doubts": ["Some of these results are doubtful; see the notes after them."], "values": [{"quantity": "segregation energy to the top atomic layer", "definition": "The neutral slab's energy with the Ca atom there, less that with it in the fifth atomic layer, so it's negative where the shallower site is favoured. There is one Ca atom to 107 Å² of the face, so neither state is the dilute bulk's.", "eV": {"r²SCAN+rVV10": -3.28, "HSE06-D3(BJ)": -3.4, "rev-vdW-DF2": -2.97, "RPBE": -3.08, "r²SCAN+rVV10 on a finer k-mesh": -3.28}, "agreement": "The slab's 3 methods with dispersion agree on the sign, and span 0.43 eV, or 13% of r²SCAN+rVV10's value. RPBE, without dispersion, has the same sign as r²SCAN+rVV10."}, {"quantity": "segregation energy to the second atomic layer", "definition": "As for the value before, at this site.", "eV": {"r²SCAN+rVV10": -0.89, "HSE06-D3(BJ)": -1.06, "rev-vdW-DF2": -0.7, "RPBE": -0.78, "r²SCAN+rVV10 on a finer k-mesh": -0.89}, "agreement": "The slab's 3 methods with dispersion agree on the sign, and span 0.36 eV, or 40% of r²SCAN+rVV10's value. RPBE, without dispersion, has the same sign as r²SCAN+rVV10."}, {"quantity": "segregation energy to the third atomic layer", "definition": "As for the value before, at this site.", "eV": {"r²SCAN+rVV10": -0.39, "HSE06-D3(BJ)": -0.49, "rev-vdW-DF2": -0.27, "RPBE": -0.28, "r²SCAN+rVV10 on a finer k-mesh": -0.39}, "agreement": "The slab's 3 methods with dispersion agree on the sign, and span 0.22 eV, or 56% of r²SCAN+rVV10's value. RPBE, without dispersion, has the same sign as r²SCAN+rVV10."}, {"quantity": "segregation energy to the fourth atomic layer", "definition": "As for the value before, at this site.", "eV": {"r²SCAN+rVV10": -0.23, "HSE06-D3(BJ)": -0.43, "rev-vdW-DF2": -0.11, "RPBE": -0.11, "r²SCAN+rVV10 on a finer k-mesh": -0.23}, "agreement": "The slab's 3 methods with dispersion agree on the sign, and span 0.32 eV, or 139% of r²SCAN+rVV10's value. RPBE, without dispersion, has the same sign as r²SCAN+rVV10."}], "notes": ["HSE06-D3(BJ)'s values, and any that build on them, are less sure for the state “Ca in the third atomic layer” and the state “Ca in the fifth atomic layer”, where r²SCAN+rVV10's gap is under 0.3 eV, since exact exchange on so few k-points can open a false gap.", "HSE06-D3(BJ)'s exact exchange is on VASP's coarser grid (PRECFOCK = Fast). "], "states": {"about": "All of these are r²SCAN+rVV10's, unless a key names another method. An atom's number is its place in the cell, and a bonded neighbour is any atom within about 1.3 times the sum of the covalent radii, which at a saddle can be a mere contact. An atom's moment is that within its Voronoi cell. A slab's gap and edges are those of the whole thin slab at its k-points, surface states and underside included, so they aren't the material's own. Those points omit Γ, so they can overstate even the slab's gap, and serve only to compare states. The dipole is the whole cell's, and is positive where its positive end is on top. Bader's charges are from VASP's smooth valence density, in basins that critic2 found, and in tests lay up to 0.23 e from those of our DFT code (about 6% of Si's, and 10% of H's). ", "each": [{"state": "Ca in the top atomic layer", "formula": "Al₆₃CaN₆₄H₁₆", "forms_relaxed_by_dft": 1, "bonded_neighbours_Å": {"Ca10": "N7 2.26, N24 2.33, N12 2.36, N4 2.75"}, "bader_charges_e": {"Ca10": 1.53}, "moments_muB": {"cell": 1.0, "N12": 0.81}, "gap_eV": {"r²SCAN+rVV10": 0.76, "HSE06-D3(BJ)": 1.65}, "band_edges_from_the_vacuum_eV": {"r²SCAN+rVV10": {"highest_filled": -4.84, "lowest_empty": -4.07}, "HSE06-D3(BJ)": {"highest_filled": -5.25, "lowest_empty": -3.6}}, "dipole_e_Å": 1.17, "positions_Å": "N4 6.26 1.97 18.15; N7 4.37 4.38 18.26; Ca10 6.56 4.63 18.76; N12 6.29 6.91 18.18; N24 7.22 4.38 16.55"}, {"state": "Ca in the second atomic layer", "formula": "Al₆₃CaN₆₄H₁₆", "forms_relaxed_by_dft": 1, "bonded_neighbours_Å": {"Ca22": "N20 2.21, N36 2.26, N24 2.28, N4 2.40, N32 2.92"}, "bader_charges_e": {"Ca22": 1.45}, "moments_muB": {"cell": 1.0, "N4": 0.72, "N15": 0.21}, "gap_eV": {"r²SCAN+rVV10": 1.19, "HSE06-D3(BJ)": 2.08}, "band_edges_from_the_vacuum_eV": {"r²SCAN+rVV10": {"highest_filled": -5.85, "lowest_empty": -4.66}, "HSE06-D3(BJ)": {"highest_filled": -6.31, "lowest_empty": -4.23}}, "dipole_e_Å": 0.91, "positions_Å": "N4 5.74 1.44 18.77; N20 9.19 1.83 16.67; Ca22 7.07 2.38 17.00; N24 7.17 4.63 16.68; N32 7.16 -0.52 16.68; N36 6.21 1.87 14.97"}, {"state": "Ca in the third atomic layer", "formula": "Al₆₃CaN₆₄H₁₆", "forms_relaxed_by_dft": 1, "bonded_neighbours_Å": {"Ca42": "N56 2.18, N39 2.24, N24 2.24, N44 2.26, N36 2.85"}, "bader_charges_e": {"Ca42": 1.42}, "moments_muB": {"cell": 1.0, "N39": 0.56}, "gap_eV": {"r²SCAN+rVV10": 0.29, "HSE06-D3(BJ)": 0.99}, "band_edges_from_the_vacuum_eV": {"r²SCAN+rVV10": {"highest_filled": -5.8, "lowest_empty": -5.51}, "HSE06-D3(BJ)": {"highest_filled": -6.3, "lowest_empty": -5.31}}, "dipole_e_Å": 0.86, "positions_Å": "N24 7.32 4.27 17.03; N36 6.29 1.99 15.11; N39 4.09 4.25 15.08; Ca42 6.25 4.84 15.14; N44 6.28 7.10 15.09; N56 7.29 4.31 13.30"}, {"state": "Ca in the fourth atomic layer", "formula": "Al₆₃CaN₆₄H₁₆", "forms_relaxed_by_dft": 1, "bonded_neighbours_Å": {"Ca54": "N68 2.18, N52 2.19, N36 2.24, N56 2.24, N64 2.89"}, "bader_charges_e": {"Ca54": 1.41}, "moments_muB": {"cell": 1.0, "N36": 0.55, "N4": 0.31}, "gap_eV": {"r²SCAN+rVV10": 0.32, "HSE06-D3(BJ)": 1.1}, "band_edges_from_the_vacuum_eV": {"r²SCAN+rVV10": {"highest_filled": -5.45, "lowest_empty": -5.14}, "HSE06-D3(BJ)": {"highest_filled": -5.84, "lowest_empty": -4.74}}, "dipole_e_Å": 1.08, "positions_Å": "N36 6.09 1.76 15.52; N52 9.22 1.83 13.53; Ca54 7.11 2.38 13.63; N56 7.16 4.62 13.54; N64 7.15 -0.51 13.54; N68 6.15 1.83 11.75"}, {"state": "Ca in the fifth atomic layer", "formula": "Al₆₃CaN₆₄H₁₆", "forms_relaxed_by_dft": 1, "bonded_neighbours_Å": {"Ca74": "N88 2.19, N56 2.19, N71 2.19, N76 2.25, N68 2.88"}, "bader_charges_e": {"Ca74": 1.41}, "moments_muB": {"cell": 1.0, "N88": 0.34, "N56": 0.33}, "gap_eV": {"r²SCAN+rVV10": 0.09, "HSE06-D3(BJ)": 0.48}, "band_edges_from_the_vacuum_eV": {"HSE06-D3(BJ)": {"highest_filled": -6.18, "lowest_empty": -5.7}}, "dipole_e_Å": 0.74, "positions_Å": "N56 7.33 4.28 13.87; N68 6.28 1.99 11.99; N71 4.22 4.32 11.99; Ca74 6.34 4.86 12.00; N76 6.28 7.11 11.99; N88 7.32 4.29 10.12"}]}, "notes_on_the_results": {"doubts": ["The slab is bonded otherwise in the state “Ca in the top atomic layer” than in “Ca in the fifth atomic layer” (N4–Ca10 formed, and N68–Al74 parted), so the energy between them includes that rebuilding.", "The slab is bonded otherwise in the state “Ca in the second atomic layer” than in “Ca in the fifth atomic layer” (Ca22–N32 formed, and N68–Al74 parted), so the energy between them includes that rebuilding.", "The slab is bonded otherwise in the state “Ca in the third atomic layer” than in “Ca in the fifth atomic layer” (N36–Ca42 formed, and N68–Al74 parted), so the energy between them includes that rebuilding.", "The slab is bonded otherwise in the state “Ca in the fourth atomic layer” than in “Ca in the fifth atomic layer” (N68–Al74 parted), so the energy between them includes that rebuilding."]}, "run_times": ["r²SCAN+rVV10 relaxation in VASP, with the learned potential PET-MAD choosing the steps, 5 runs (144 atoms): 2,168 to 6,200 s each on 32 vCPUs (AMD EPYC, Intel Xeon).", "r²SCAN+rVV10 single point in VASP, after a rough start in RPBE, 10 runs (144 atoms): 751 to 12,266 s each on 32 vCPUs (AMD EPYC).", "rev-vdW-DF2 single point in VASP, after a rough start in RPBE, 5 runs (144 atoms): 398 to 965 s each on 32 vCPUs (AMD EPYC, Intel Xeon).", "RPBE single point in VASP, after a rough start in RPBE, 5 runs (144 atoms): 353 to 923 s each on 32 vCPUs (AMD EPYC, Intel Xeon).", "HSE06-D3(BJ) single point in VASP, after a rough start in RPBE, 5 runs (144 atoms): 3,214 to 21,044 s each on 32 vCPUs (AMD EPYC, Intel Xeon)."]}